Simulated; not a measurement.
{"formula": "GaAlP2", "space_group": "I-42d", "property": "point defect", "of": {"defect": "P vacancy"}, "method": {"name": "HSE06 supercell at one k-point, with the atoms held where r²SCAN left them after a search in PBEsol, and corrected for its size", "program": "VASP 6.6.1, with our DFT code for the band gap and the permittivities, and pydefect 0.10.1 for the correction", "known_error": "Seven anion vacancies' levels were 0.5 eV from measured ones on average."}, "notes": ["The remaining notes are on the crystal's structure and ground state.", "The gap in r²SCAN is typically 20 to 30% too narrow, by our tests."], "caution": "Some of these results are doubtful; see the notes after them.", "structure": {"cell": {"a": 5.465, "c": 10.935}, "sites": [["Ga", "4a", 0, 0, 0], ["Al", "4b", 0, 0, 0.5], ["P", "8d", 0.2496, 0.25, 0.125]], "relaxed_in": "r²SCAN", "starting_structure": "a calculated one from the Alexandria database"}, "values": {"host_band_gap_eV": 2.28, "stable_charges": [3, 1, -1], "further_charges_may_be_stable": true, "transition_levels": [{"charges": "+3/+1", "above_valence_band_eV": 0.34, "below_conduction_band_eV": 1.95}, {"charges": "+1/-1", "above_valence_band_eV": 1.47, "below_conduction_band_eV": 0.81}]}, "ground_state": {"method": "r²SCAN", "program": "our DFT code", "energy_above_hull_meV_per_atom": 4, "magnetic_order": "none"}, "notes_on_the_results": {"notes": ["Charges from +3 to −3 were calculated, in a supercell of 48 atoms whose images lie 10.2 Å apart. There, at one mean-value k-point, away from Γ, VASP relaxed 19 defect structures with PBEsol, and then, with r²SCAN, the best at each charge that the defect held. A relaxation stops, often at its first step in the second functional, once it is predicted to gain under 4 meV more in the first or 8 meV in the second, and that gain is counted. One that runs out of steps may have up to 50 meV left. The size correction (after Kumagai and Oba) uses a static permittivity of 10.4.", "VASP then ran HSE06 on seven of the defect's structures and on the perfect cell, with the atoms held. Those are the states that were stable in r²SCAN or might become so, and the hybrid hasn't tested any other charge. The valence-band top is the perfect cell's highest level, moved by r²SCAN's step from its k-point to the true top, and the gap of 2.3 eV is HSE06's by our DFT code.", "As the Fermi level rises through the gap, the defect's charge goes from +3 to +1, then −1. (+3/+1) lies 0.34 eV above the valence-band top and 1.95 eV below the conduction-band bottom. It takes more than one electron at once, but there the charge +2 lies 0.05 eV higher, so near that a negative U isn't shown. (+1/−1) lies 1.47 eV above the valence-band top and 0.81 eV below the conduction-band bottom. It takes more than one electron at once, but there the charge 0 lies 0.06 eV higher, so near that a negative U isn't shown.", "Counting from the valence-band top, the study from r²SCAN's energies, in the same gap, has (+3/+1) at 0.27 eV; (+1/−1) at 1.45 eV.", "At a charge of +3, its 2 nearest Ga (at first 2.37 Å away) move about 0.5 Å outwards, and its 2 nearest Al (at first 2.37 Å away) move about 0.55 Å outwards. At a charge of +1, its 2 nearest Ga (at first 2.37 Å away) move about 0.05 Å outwards, and its 2 nearest Al (at first 2.37 Å away) move about 0.05 Å inwards. At a charge of −1, its 2 nearest Ga (at first 2.37 Å away) move about 0.35 Å inwards, and its 2 nearest Al (at first 2.37 Å away) move about 0.25 Å inwards.", "Another form of this crystal is 1 meV per atom lower, so this one may be unstable to a distortion that this supercell can't hold."]}, "run_times": {"this_property": ["Our DFT code, r²SCAN single point (8 atoms, 75 k-points): 6 s on 4 vCPUs (AMD EPYC).", "Our DFT code, HSE06 single point with band energies (8 atoms, 75 k-points, bands at 3 k-points): 28 s on 16 vCPUs (AMD EPYC).", "Our DFT code, r²SCAN single point with band energies (8 atoms, 147 k-points, bands at 4 k-points): 9 s on 4 vCPUs (AMD EPYC).", "Our DFT code, r²SCAN DFPT Γ-point phonons, permittivity and Born charges with their ground state (8 atoms, 5×5×5 k-mesh, further k-points of its own for the field's response): 27 s on 16 vCPUs (AMD EPYC).", "pydefect, finite-size charge corrections, 28 runs: 2 to 3 s each on 4 vCPUs (AMD EPYC), summing to 66 s.", "Its runs, timed or not, include those on the perfect crystal, and the semilocal search for the defect's structures."]}}